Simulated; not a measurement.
{"formula": "C14H10CdN6Zn", "space_group": "Cccm", "property": "electric field gradients and quadrupole couplings", "method": {"name": "r²SCAN+rVV10", "program": "dft", "known_error": "In our tests on 74 crystals, 83 quadrupole couplings of various elements lay typically 10% from the measured ones, and within 25% four times in five, though small ones can be far off."}, "notes": ["The gradients are for atoms at rest. Vzz is the tensor's principal value of largest size. A coupling is the size of eQVzz/h, for the isotope's tabulated quadrupole moment Q (Stone, IAEA, INDC(NDS)-0833, 2021). A site's number counts its element's sites in the structure's order.", "Our tests had no ²H, and no ¹⁴N in a molecule. Where water or a CH₃, NH₃ or NH₄ group turns, a measured coupling is an average, and can be far smaller.", "The remaining notes are on the crystal's structure and ground state.", "The gap in r²SCAN+rVV10 is typically 20 to 30% too narrow, by our tests."], "caution": "The crystal's structure or ground state is in some doubt; see the notes after the results.", "values": {"sites": {"Cd": {"Vzz_1e21_V_per_m2": -4.63, "asymmetry": 0.44}, "Zn": {"Vzz_1e21_V_per_m2": 0.95, "asymmetry": 0.31, "isotope": "67Zn", "quadrupole_coupling_size_MHz": 2.81, "highest_NQR_line_MHz": 0.827}, "C1": {"Vzz_1e21_V_per_m2": 3.94, "asymmetry": 0.05}, "C2": {"Vzz_1e21_V_per_m2": 2.93, "asymmetry": 0.76}, "C3": {"Vzz_1e21_V_per_m2": -6.23, "asymmetry": 0.01}, "C4": {"Vzz_1e21_V_per_m2": 2.99, "asymmetry": 0.08}, "N1": {"Vzz_1e21_V_per_m2": -7.37, "asymmetry": 0.21, "Vzz_axis": "at 59° to its shortest bond (to C)", "isotope": "14N", "quadrupole_coupling_size_MHz": 3.64, "highest_NQR_line_MHz": 2.92}, "N2": {"Vzz_1e21_V_per_m2": -7.51, "asymmetry": 0.03, "Vzz_axis": "towards a neighbouring C", "isotope": "14N", "quadrupole_coupling_size_MHz": 3.71, "highest_NQR_line_MHz": 2.82}, "H1": {"Vzz_1e21_V_per_m2": 2.85, "asymmetry": 0.04, "isotope": "2H", "quadrupole_coupling_size_MHz": 0.197, "highest_NQR_line_MHz": 0.15}, "H2": {"Vzz_1e21_V_per_m2": 2.81, "asymmetry": 0.08, "isotope": "2H", "quadrupole_coupling_size_MHz": 0.194, "highest_NQR_line_MHz": 0.15}, "H3": {"Vzz_1e21_V_per_m2": 2.88, "asymmetry": 0.06, "isotope": "2H", "quadrupole_coupling_size_MHz": 0.199, "highest_NQR_line_MHz": 0.153}}}, "structure": {"cell": {"a": 9.053, "b": 13.621, "c": 14.221}, "sites": [["Cd", "4e", 0.25, 0.25, 0], ["Zn", "4a", 0, 0, 0.25], ["C", "8l", 0.2698, 0.6051, 0], ["C", "16m", 0.056, 0.3365, 0.4191], ["C", "16m", 0.1195, 0.0871, 0.1678], ["C", "16m", 0.1975, 0.3752, 0.416], ["N", "8l", 0.0135, 0.3173, 0], ["N", "16m", 0.1805, 0.1405, 0.1178], ["H", "8l", 0.1192, 0.9248, 0], ["H", "16m", 0.0049, 0.3195, 0.1446], ["H", "16m", 0.2494, 0.3889, 0.3487]], "relaxed_in": "r²SCAN+rVV10", "starting_structure": "a measured one from the Crystallography Open Database"}, "ground_state": {"method": "r²SCAN+rVV10", "program": "dft", "energy_above_hull_meV_per_atom": 254, "magnetic_order": "none"}, "notes_on_the_results": {"notes": ["By Löwdin's projections, N1's p orbital along the axis of Vzz holds 1.60 electrons, and the two across it 1.18 each on average; N2's p orbital along the axis of Vzz holds 1.51 electrons, and the two across it 1.18 each on average. These counts move charge from anions to cations, so they compare only between sites with like neighbours, and to about 0.03 electron. In our tests such counts followed large changes of a gradient, but not always those of about 10%.", "The remaining notes are on the crystal's structure and ground state.", "Its volume ends 5% smaller than in the measured structure from which it began."]}, "run_times": {"this_property": ["r²SCAN+rVV10 single point with electric field gradients (64 atoms, 48 k-points): 23 s on 16 vCPUs (AMD EPYC).", "r²SCAN+rVV10 single point (64 atoms, 48 k-points): 40 s on 16 vCPUs (AMD EPYC).", "Together these used 17 vCPU-minutes."]}}